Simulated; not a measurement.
{"formula": "Mg14ZrV", "space_group": "Amm2", "property": "orbital make-up of the electronic states", "method": {"name": "r²SCAN, with Löwdin's projections of the states", "program": "our DFT code", "known_error": "In our tests on 61 crystals, our DFT code and VASP agreed within 0.05 eV on a centre and 1 point on a share nine times in ten, but another choice of orbitals often changes a share by 10 to 60% of itself, and typically moves a centre by 0.1 eV, or by 0.3 for an early metal's d and 0.7 for a metal's p."}, "notes": ["Our DFT code projects the states on free atoms' orbitals, made orthogonal by Löwdin's method, and our own script averages over energy, so counts and shares are approximate.", "A shell's centre is the mean energy of the middle 80% of its filled states, over all its element's atoms, and its marks are the means around their 10% and 90% points. Its count includes its share of the bonds, so a formally empty shell has one too.", "Energies are from the Fermi level, and states are counted down to −17 eV. A shell may have gaps between its marks, so its centre is a mean and needn't be a level. Weight in a distant band can pull a mark far out, and the centre too.", "Densities of states are of both spins, and are converged to about 5%, except beside narrow peaks and in dips. Those at the Fermi level are averaged over about 0.1 eV, so beside a steep edge they take in its tail.", "The remaining notes are on the crystal's structure and ground state.", "r²SCAN can give a metal moments that are too large, or that the real one lacks, and can choose the wrong order."], "caution": "Some of these results are doubtful; see the notes after them.", "values": {"filled_shells": {"Zr 4d": {"electrons_per_atom": 3.8, "centre_eV": -1.17, "lower_mark_eV": -2.9, "upper_mark_eV": -0.3}, "V 3d": {"electrons_per_atom": 4.1, "centre_eV": -1.11, "lower_mark_eV": -2.2, "upper_mark_eV": -0.4}}, "states_at_the_fermi_level_per_eV_per_atom": 0.42, "mean_states_per_eV_per_atom_in_ranges_from_the_fermi_level": {"−1.5 to 0 eV": 0.59, "−0.3 to 0 eV": 0.42, "0 to 0.3 eV": 0.42, "0 to 1.5 eV": 0.48}, "shares_at_the_fermi_level_percent": {"Zr 4d": 21, "V 3d": 10, "the rest": 69}, "states_at_the_fermi_level_per_eV_per_atom_of_its_element": {"Zr 4d": 1.45, "V 3d": 0.68}}, "structure": {"cell": {"a": 10.166, "b": 6.226, "c": 11.131}, "sites": [["Mg", "2a", 0, 0, 0], ["Mg", "2a", 0, 0, 0.4992], ["Mg", "4c", 0.2487, 0, 0.6611], ["Mg", "4c", 0.2621, 0, 0.1574], ["Mg", "4d", 0, 0.248, 0.2493], ["Mg", "4e", 0.5, 0.2446, 0.7547], ["Mg", "8f", 0.2547, 0.2497, 0.9147], ["Zr", "2b", 0.5, 0, 0.5051], ["V", "2b", 0.5, 0, 0.9993]], "relaxed_in": "r²SCAN", "starting_structure": "a calculated one from the Alexandria database"}, "ground_state": {"method": "r²SCAN", "program": "our DFT code", "energy_above_hull_meV_per_atom": 59, "magnetic_order": "antiferromagnetic"}, "notes_on_the_results": {"notes": ["Within 1.5 eV of the Fermi level the density of states, per eV and atom and averaged over about 0.1 eV, is highest (0.76) at −0.70 eV. Within 1.5 eV of the Fermi level it is lowest (0.41) at −0.05 eV.", "The rest of the states lies in shells that aren't named, such as most elements' outer s, or in no orbital, as between the atoms. At the Fermi level it is so large that the named shells are a poor description. Most metals' empty p shells aren't projected on, so their neighbours' counts and shares take in part of that weight.", "The remaining notes are on the crystal's structure and ground state.", "Learned potentials relaxed some other structures of this formula and put them higher, and DFT didn't calculate them, so one may still be lower."]}, "run_times": {"this_property": ["Our DFT code, r²SCAN single point with density of states (32 atoms, 6×6×6 k-mesh, 11×11×11 k-mesh for the density of states, spin-polarised): 9.0 min on 16 vCPUs (Intel Xeon)."]}}